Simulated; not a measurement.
{"formula": "Mg2Si", "space_group": "Fm-3m", "property": "band gap", "method": {"name": "HSE06, without phonons or spin–orbit coupling, but for the values that name the coupling", "program": "dft"}, "values": {"band_gap_eV": 0.56, "gap_type": "indirect", "valence_top_at": "Γ", "conduction_bottom_at": "X", "least_direct_gap_eV": 2.54, "least_direct_gap_at": "Γ", "band_gap_with_spin_orbit_eV": 0.55}, "measured": ["The measured band gap is 0.78 eV, an indirect gap, extrapolated to 0 K, from electrical measurements, taken here to be of the form with space group Fm-3m (quoted by Koenig et al., Journal of Physics and Chemistry of Solids, 1961).", "The measured least direct gap is about 2.17 eV, at 77 K, by reflectivity (quoted by Solet and Pandey, arXiv:2401.05296, 2024).", "A measured gap includes the effects of vibrations and of spin–orbit coupling, which usually narrow it, and an optical one is lower again by the exciton's binding. Where the gap is indirect, a value that isn't said to be direct or indirect may be the lowest direct gap.", "Measured: band gap 0.77 eV (antifluorite, 0 K).", "Measured: band gap 0.77 eV (extrapolated to 0 K).", "Measured: band gap 0.79 eV.", "Measured: smallest direct gap 2.1 eV (fluorite, Γ15 to Γ1 transition, from optical spectra)."], "structure": {"cell": {"a": 6.338}, "sites": [["Mg", "8c", 0.25, 0.25, 0.25], ["Si", "4a", 0, 0, 0]], "relaxed_in": "r²SCAN", "starting_structure": "a measured one from the Crystallography Open Database"}, "ground_state": {"method": "r²SCAN", "program": "dft", "energy_above_hull_meV_per_atom": 0, "band_gap_eV": 0.44, "magnetic_order": "none"}, "notes_on_the_results": {"notes": ["The gap with spin–orbit coupling is HSE06's, less the 0.01 eV that the coupling takes from the gap in r²SCAN on this structure."], "on_the_method": {"known_error": "In our tests on 27 semiconductors to which it gave under 1 eV, HSE06 missed the measured gap by 0.2 eV on average."}}, "run_times": {"this_property": ["HSE06 single point with band energies (3 atoms, 6×6×6 k-mesh, bands at 1 k-point): 5 s on 16 vCPUs (Intel Xeon).", "r²SCAN+SOC single point with band energies (3 atoms, 6×6×6 k-mesh, with a search for the band edges): 64 s on 4 vCPUs (Intel Xeon).", "Together these used 5.6 vCPU-minutes.", "Of these, the runs added for a study of the band edges with spin–orbit coupling used 4.3 vCPU-minutes."]}}